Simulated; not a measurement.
{"material": "amorphous SiO₂/largely crystalline HfO₂ with an oxide layer of 75% Al and 25% Sr", "family": "dipole layers between amorphous silica and largely crystalline hafnia", "design": {"dopant": "Al", "codopant": "Sr", "share": 25}, "added_cations_1e14_per_cm2": {"Al": 5.44, "Sr": 1.81}, "method": "Learned potentials made this structure. NEP89 quenched the two films, and PET-MAD relaxed them, and then, with every mass set to 25 u, melted the middle of the stack at 5000 K, held it at 3200 K for 4.5 ps, cooled it to 1400 K in 9 ps and then to 100 K, and relaxed it. r²SCAN at 500 eV (PAW, Γ point, dipole correction) then relaxed it for up to 12 steps, towards 0.12 eV/Å. Atoms tagged 0 stayed where the potentials put them, and those tagged 2 moved as one body. The undoped stacks' and crystalline oxides' values were calculated beforehand in the DFT code, with the same PAW files. A threshold shift is the vacuum step of a blank, which is the same stack with a layer of HfO₂, less this stack's.", "check_against_measurements": "This method missed its check: for six elements, differences between mean shifts were 0.32 V off, where 0.25 was allowed and predicting no change gives 0.44. That supports a large change's direction, and not its size. The other quantities are unchecked. Measured with Al alone, in other stacks: +40 mV for each 10¹⁴/cm² (Suarez-Segovia et al., IEEE Electron Device Letters), and +0.12 V for 0.56 nm of its oxide (Zheng et al., IEEE Transactions on Electron Devices, 2022). Measured with Sr alone, in other stacks: the most negative of five caps of unknown dose (Kirsch et al., Applied Physics Letters, 2008), whose shifts were 0.25 to 0.6 V in size (Sivasubramani et al., VLSI Symposium 2007).", "limits": "There is no silicon channel, gate metal or fixed charge, and the layer was put at the interface by hand. The potentials have no explicit long-range electrostatics. PET-MAD's energies favour large dipoles more than r²SCAN's do, so it probably exaggerates differences between layers. The slab's free faces can set its gap. The melt's height is fixed by an assumed volume for each oxide, which the added thickness mostly repeats.", "note": "This is one small glass. Its step scatters from glass to glass by 0.6 to 1.2 V, depending on the layer, so only the mean of many is a prediction. A state's shares are as the DFT code divides it among the atoms, and another division would give other shares.", "zero_of_the_shifts": "The blank only adds HfO₂ to HfO₂, which should shift nothing, yet its vacuum step lies 0.26 ± 0.05 V from that of the stack with no layer, for an unknown cause. So the zero of these shifts is unsure by about that much, and those from the blank were mostly more negative than the measured ones. This layer's mean shift is negative from the blank and positive from the stack with no layer, so the calculation doesn't show which way it moves a threshold.", "threshold_shift_of_all_cells_V": {"mean": -0.218, "standard_error": 0.081, "cells": 128, "mean_from_the_stack_with_no_layer": 0.046}, "r2SCAN": {"vacuum_step_hafnia_less_silica_eV": -0.898, "slab_gap_eV": 4.234, "highest_filled_state_shares": {"Si": 0.0, "O": 0.95, "Hf": 0.03, "Al": 0.01, "Sr": 0.0}, "lowest_empty_state_shares": {"Si": 0.01, "O": 0.44, "Hf": 0.53, "Al": 0.02, "Sr": 0.01}, "threshold_shift_V": -0.954, "largest_force_left_eV_per_angstrom": 0.092, "dopants": {"Al": {"effective_coordination_number": 4.25, "oxygen_bond_angstrom": 1.782, "share_of_its_oxygens_on_Si": 0.15, "share_of_its_oxygens_on_Hf": 0.75}, "Sr": {"effective_coordination_number": 4.36, "oxygen_bond_angstrom": 2.543, "share_of_its_oxygens_on_Si": 0.67, "share_of_its_oxygens_on_Hf": 0.33}}, "Si_O_Si_bridges": 45, "oxygens_on_one_Si": 6, "O_O_bonds": 0}, "structure_from_the_learned_potentials": {"cell_angstrom": [10.5, 10.5, 29.0], "elements": "Si Si Si O O O O O Si O O O O O O O O O Si O Si O O O Si O O O O O Si O Si O O Si Si O Si Si Si O O O Si O O O Si O O Si O Si Si O O O O O O O O Si O O O Si Si O Si Si Hf O O Hf Hf O Hf O O O O O O Hf O Hf O Hf Hf O O Hf Hf O O O O Hf O O Hf O O O O Hf Hf Hf O Hf O O O O O Hf O O O O O Hf O Hf Hf O Hf O O O Hf O Hf O O O O O Hf O O O Al O Al O Al Al Al Al O O Sr O O O O Sr O O O", "tags": "1010001100100101101101001010101101011000111101100110110100011001010110001221222122211212222212121222111211211122111121211121212211112222212111211111111111111111111", "positions_angstrom": [[6.485, 8.166, 11.235], [5.356, 6.507, 6.046], [5.515, 1.686, 9.392], [4.18, 5.397, 5.885], [1.628, 4.806, 5.813], [1.114, 8.47, 7.98], [4.584, 2.511, 10.371], [5.56, 4.158, 12.108], [8.049, 5.33, 6.258], [6.78, 2.412, 8.71], [0.404, 1.847, 12.545], [6.089, 2.103, 6.194], [2.906, 4.525, 8.109], [2.846, 3.329, 12.063], [0.042, 10.028, 6.181], [8.838, 3.358, 11.966], [5.702, 6.911, 11.93], [6.75, 5.894, 5.452], [2.932, 5.583, 9.354], [8.046, 8.162, 11.248], [1.043, 8.726, 6.388], [5.591, 8.227, 9.853], [2.514, 9.02, 5.828], [9.442, 9.755, 8.514], [0.577, 0.967, 9.673], [4.476, 9.098, 7.732], [6.065, 9.462, 12.214], [7.927, 3.803, 6.766], [2.802, 0.779, 12.78], [8.487, 1.21, 6.963], [9.06, 4.931, 11.629], [0.697, 9.836, 10.16], [0.017, 8.71, 9.138], [10.475, 5.494, 12.251], [3.513, 2.834, 6.172], [2.016, 1.887, 12.006], [9.439, 1.89, 11.805], [0.571, 7.324, 5.727], [4.574, 1.642, 6.545], [4.758, 7.742, 8.566], [4.227, 3.759, 11.286], [9.7, 1.574, 10.255], [6.27, 0.644, 10.389], [6.01, 1.425, 13.046], [0.358, 5.767, 6.166], [1.843, 1.654, 10.371], [1.263, 7.813, 12.182], [5.62, 6.753, 7.628], [9.351, 6.058, 8.692], [1.704, 5.785, 10.401], [8.955, 5.111, 9.987], [4.083, 9.208, 6.151], [4.1, 5.049, 10.315], [1.446, 6.239, 11.975], [9.804, 0.37, 7.385], [9.838, 7.357, 9.541], [4.896, 7.964, 5.426], [0.142, 5.61, 7.787], [4.504, 1.344, 8.15], [8.354, 0.686, 12.212], [5.45, 5.678, 14.081], [0.369, 1.413, 8.09], [4.37, 0.25, 5.727], [6.196, 5.544, 12.646], [9.456, 5.36, 5.431], [3.823, 7.568, 14.708], [3.315, 7.041, 8.732], [3.825, 5.984, 14.261], [6.678, 0.487, 11.959], [8.207, 6.273, 7.578], [3.06, 4.377, 6.486], [7.349, 2.369, 7.174], [6.481, 7.481, 18.121], [9.826, 5.205, 23.517], [6.329, 8.012, 23.573], [7.99, 10.205, 19.435], [1.079, 9.163, 23.142], [9.828, 10.455, 23.518], [8.076, 3.913, 23.146], [2.857, 6.267, 19.878], [1.078, 7.693, 21.751], [1.076, 5.169, 21.559], [2.826, 5.206, 23.513], [5.618, 2.394, 15.783], [7.832, 1.061, 18.011], [2.828, 1.33, 22.043], [3.876, 9.067, 17.142], [8.079, 9.162, 23.146], [6.324, 2.763, 23.574], [6.326, 1.326, 22.048], [1.077, 3.913, 23.141], [8.075, 2.442, 21.76], [8.089, 3.542, 17.815], [2.828, 6.579, 22.043], [8.078, 4.869, 19.45], [4.586, 10.419, 21.56], [6.125, 9.085, 19.275], [2.828, 8.015, 23.568], [4.583, 5.17, 21.561], [4.578, 3.913, 23.143], [10.26, 0.5, 17.405], [5.061, 4.074, 17.606], [1.012, 10.249, 19.334], [8.078, 7.692, 21.757], [2.161, 0.52, 17.835], [6.388, 6.32, 19.858], [8.076, 5.166, 21.563], [2.729, 7.561, 18.239], [9.849, 7.484, 18.349], [3.161, 0.495, 16.124], [4.58, 7.694, 21.755], [9.825, 1.327, 22.046], [4.57, 1.264, 18.043], [9.774, 3.794, 19.727], [9.844, 9.012, 19.673], [6.322, 3.756, 19.716], [8.076, 10.417, 21.563], [6.294, 2.433, 18.145], [6.327, 5.203, 23.52], [9.813, 1.062, 19.894], [4.585, 6.672, 17.983], [3.442, 4.923, 15.38], [1.076, 10.418, 21.559], [9.629, 2.258, 18.237], [9.83, 8.015, 23.569], [4.44, 10.357, 19.453], [4.581, 9.163, 23.144], [1.075, 2.442, 21.752], [1.134, 4.719, 19.447], [7.445, 0.182, 15.251], [6.269, 1.03, 19.941], [1.062, 6.205, 18.025], [6.329, 6.577, 22.047], [4.578, 2.444, 21.754], [9.826, 6.578, 22.045], [6.328, 10.453, 23.522], [2.829, 10.456, 23.512], [0.966, 8.688, 17.65], [2.825, 2.765, 23.567], [6.451, 8.166, 16.12], [4.636, 5.029, 19.378], [2.763, 1.157, 19.978], [9.828, 2.765, 23.57], [9.803, 6.298, 19.936], [4.822, 8.626, 15.682], [2.786, 5.898, 12.956], [0.347, 9.776, 16.29], [3.026, 3.771, 19.314], [4.303, 3.585, 16.087], [6.054, 1.042, 14.744], [2.672, 2.244, 18.334], [7.935, 9.28, 16.054], [1.665, 10.148, 15.226], [8.199, 8.842, 17.813], [9.688, 8.91, 12.781], [1.009, 3.017, 18.195], [2.773, 9.007, 19.61], [7.817, 5.551, 12.512], [9.558, 8.859, 15.492], [3.357, 9.099, 12.711], [4.726, 10.255, 14.966], [2.979, 2.478, 16.462], [8.162, 6.31, 17.936]]}, "structure_after_r2SCAN": {"cell_angstrom": [10.5, 10.5, 29.0], "elements": "Si Si Si O O O O O Si O O O O O O O O O Si O Si O O O Si O O O O O Si O Si O O Si Si O Si Si Si O O O Si O O O Si O O Si O Si Si O O O O O O O O Si O O O Si Si O Si Si Hf O O Hf Hf O Hf O O O O O O Hf O Hf O Hf Hf O O Hf Hf O O O O Hf O O Hf O O O O Hf Hf Hf O Hf O O O O O Hf O O O O O Hf O Hf Hf O Hf O O O Hf O Hf O O O O O Hf O O O Al O Al O Al Al Al Al O O Sr O O O O Sr O O O", "tags": "1010001100100101101101001010101101011000111101100110110100011001010110001221222122211212222212121222111211211122111121211121212211112222212111211111111111111111111", "positions_angstrom": [[6.403, 8.133, 11.236], [5.356, 6.507, 6.046], [5.494, 1.703, 9.386], [4.18, 5.397, 5.885], [1.628, 4.806, 5.813], [1.114, 8.47, 7.98], [4.501, 2.504, 10.33], [5.449, 4.102, 12.102], [8.049, 5.33, 6.258], [6.78, 2.412, 8.71], [0.143, 2.035, 12.584], [6.089, 2.103, 6.194], [2.906, 4.525, 8.109], [2.796, 3.201, 12.171], [0.042, 10.028, 6.181], [8.563, 3.353, 11.801], [5.567, 6.87, 11.838], [6.75, 5.894, 5.452], [2.853, 5.587, 9.332], [7.961, 8.109, 11.278], [1.043, 8.726, 6.388], [5.562, 8.264, 9.838], [2.514, 9.02, 5.828], [9.442, 9.755, 8.514], [0.519, 0.943, 9.702], [4.476, 9.098, 7.732], [5.928, 9.412, 12.19], [7.927, 3.803, 6.766], [2.316, 0.808, 13.194], [8.487, 1.21, 6.963], [8.832, 4.935, 11.575], [0.726, 9.82, 10.142], [0.017, 8.71, 9.138], [10.273, 5.465, 12.147], [3.513, 2.834, 6.172], [1.762, 1.919, 12.188], [9.216, 1.903, 11.783], [0.571, 7.324, 5.727], [4.574, 1.642, 6.545], [4.758, 7.742, 8.566], [4.104, 3.691, 11.307], [9.604, 1.455, 10.286], [6.185, 0.62, 10.371], [5.556, 1.334, 12.929], [0.358, 5.767, 6.166], [1.729, 1.576, 10.564], [1.041, 7.798, 12.02], [5.62, 6.753, 7.628], [9.351, 6.058, 8.692], [1.507, 5.789, 10.219], [8.816, 5.132, 9.936], [4.083, 9.208, 6.151], [3.908, 5.007, 10.386], [1.205, 6.226, 11.785], [9.804, 0.37, 7.385], [9.804, 7.37, 9.53], [4.896, 7.964, 5.426], [0.142, 5.61, 7.787], [4.504, 1.344, 8.15], [8.115, 0.754, 12.27], [5.074, 5.705, 13.971], [0.369, 1.413, 8.09], [4.37, 0.25, 5.727], [5.988, 5.529, 12.634], [9.456, 5.36, 5.431], [3.217, 7.492, 14.386], [3.315, 7.041, 8.732], [3.427, 5.916, 14.024], [6.473, 0.463, 11.968], [8.207, 6.273, 7.578], [3.06, 4.377, 6.486], [7.349, 2.369, 7.174], [5.554, 7.281, 17.893], [8.862, 4.976, 23.23], [5.365, 7.782, 23.286], [7.094, 10.02, 19.164], [0.116, 8.934, 22.855], [8.864, 10.226, 23.232], [7.113, 3.683, 22.86], [1.91, 6.047, 19.597], [0.114, 7.464, 21.464], [0.112, 4.939, 21.272], [1.863, 4.976, 23.226], [4.875, 2.212, 15.624], [6.9, 0.872, 17.742], [1.864, 1.1, 21.756], [2.942, 8.915, 16.853], [7.116, 8.933, 22.859], [5.361, 2.533, 23.287], [5.363, 1.097, 21.761], [0.113, 3.684, 22.854], [7.111, 2.212, 21.473], [7.156, 3.358, 17.563], [1.865, 6.35, 21.756], [7.149, 4.672, 19.172], [3.622, 10.189, 21.274], [5.171, 8.906, 18.989], [1.865, 7.786, 23.282], [3.619, 4.94, 21.274], [3.614, 3.683, 22.857], [9.318, 0.232, 17.243], [4.154, 3.894, 17.362], [0.107, 10.082, 19.008], [7.114, 7.463, 21.47], [1.243, 0.335, 17.358], [5.445, 6.112, 19.59], [7.113, 4.936, 21.276], [1.817, 7.37, 17.98], [8.935, 7.283, 18.085], [2.167, 0.372, 15.558], [3.616, 7.464, 21.468], [8.862, 1.097, 21.759], [3.575, 1.196, 17.843], [8.858, 3.577, 19.435], [8.964, 8.803, 19.41], [5.384, 3.565, 19.479], [7.113, 10.187, 21.277], [5.371, 2.24, 17.92], [5.363, 4.974, 23.233], [8.853, 0.87, 19.622], [3.66, 6.489, 17.712], [2.929, 4.809, 15.041], [0.112, 10.189, 21.272], [8.696, 2.075, 17.968], [8.867, 7.785, 23.282], [3.507, 10.177, 19.148], [3.618, 8.934, 22.857], [0.112, 2.212, 21.465], [0.213, 4.497, 19.145], [6.726, -0.042, 15.061], [5.327, 0.827, 19.657], [0.143, 5.993, 17.744], [5.365, 6.347, 21.76], [3.614, 2.214, 21.467], [8.863, 6.348, 21.758], [5.364, 10.224, 23.235], [1.865, 10.226, 23.225], [0.092, 8.477, 17.412], [1.862, 2.536, 23.28], [5.6, 7.985, 15.907], [3.692, 4.822, 19.103], [1.743, 0.926, 19.64], [8.864, 2.535, 23.284], [8.858, 6.074, 19.652], [4.011, 8.538, 15.516], [2.534, 5.785, 12.649], [-0.535, 9.565, 16.12], [2.082, 3.552, 18.988], [3.534, 3.388, 15.807], [5.36, 0.874, 14.604], [1.78, 2.014, 17.963], [7.098, 9.017, 15.852], [0.584, 9.918, 14.841], [7.279, 8.631, 17.618], [9.502, 8.792, 12.94], [0.089, 2.794, 17.846], [1.862, 8.823, 19.323], [7.624, 5.529, 12.533], [8.722, 8.519, 15.394], [3.086, 9.145, 12.381], [3.99, 10.137, 14.77], [2.133, 2.327, 16.038], [7.233, 6.116, 17.674]]}, "run_times": ["melt and quench of 2 cells with the learned potential PET-MAD, 64 runs (163 atoms): 3,071 to 5,896 s each on 4 vCPUs (AMD EPYC, Intel Xeon).", "r²SCAN relaxation, 128 runs (163 atoms): 116 to 960 s each on 16 vCPUs (AMD EPYC, Intel Xeon).", "HSE06 single point, 4 runs (163 atoms): 497 to 855 s each on 16 vCPUs (AMD EPYC, Intel Xeon)."]}